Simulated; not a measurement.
{"fragment": "Ni(CH2CHCH2)(CH2CHCH)", "formula": "NiC6H9", "face": "NiSi(010)", "about": "Part of a network of reactions for the thermal atomic layer deposition of NiSi on itself. The slab was cut from the crystal at rev-vdW-DF2's lattice (a = 5.156, b = 3.364, c = 5.600 Å), and is 6.7 Å thick, with its lowest 40% of atoms held and Ni and Si outermost. In rev-vdW-DF2 its surface energy is 16% above that of the lowest face that was tried, (111), at chemical potentials midway between those of the film's equilibria with its two neighbouring solids. In rev-vdW-DF2's tests of this slab with Cl, CO and an adatom, a finer k-mesh than the energies' moved an energy of adsorption by up to 0.01 eV (0.9%), a wider cell (where the site was the same) by 0.05 eV (3.9%), and more held layers by 0.03 eV (2.3%), where the percentages are of those energies' mean size. Large adsorbates in the wide cell also shift the top atoms sideways, by up to 0.5 Å, which those tests don't cover. ", "method": "Plane-wave PAW DFT. rev-vdW-DF2 made the structures and vibrations, from starts that learned potentials proposed, and r²SCAN+rVV10, optB88-vdW and RPBE are single points on those structures. optB88-vdW is close kin to rev-vdW-DF2, so their agreement shows little, and RPBE has no dispersion, so it binds large fragments too weakly. A star marks what is adsorbed. Each fragment is alone in its cell on a clean face, where a film that grows is crowded and rough. Energies are electronic, with no zero-point energy unless they say so. The slab is Ni40Si40, with its lowest 32 atoms held, in a cell of 1.16 nm² by 25 Å, with a dipole correction. Its k-mesh is 2×2 shifted for structures and 3×3 shifted for energies, which are extrapolated from a Gaussian smearing of 0.2 eV. Each energy had a search for lower electronic states. rev-vdW-DF2's also tested for a magnet, and the other methods have spin only where it found one. Free molecules and solids were relaxed in rev-vdW-DF2 too, in cells and meshes of their own, and each method has one cutoff for them and the slab. Atoms count as bonded within 1.22 times the sum of their covalent radii plus 0.1 Å, and hollows of different stacking aren't told apart. Wavenumbers are with the slab held still, so by the reduced mass the stretch of a bond to one of its atoms is too low, by up to about half where that atom is much the lighter.", "search": "The learned potential PET-MAD relaxed 112 starts, which were made by docking it at random sites. It then tried 96 changes to the lowest. Another learned potential relaxed 144 more starts. DFT relaxed 5 of the proposed structures.", "known_errors": ["Against 9 binding energies of H, O and small molecules on Ru, Rh and Ir, derived from measurements, the mean absolute error was 0.33 eV (29% of the mean size) in rev-vdW-DF2, 0.49 (43%) in r²SCAN+rVV10, 0.33 (29%) in optB88-vdW and 0.29 (25%) in RPBE. In rev-vdW-DF2, all of them were too strong. RPBE's error is mostly that of NH₃ and two alkanes, which it binds too weakly or not at all. In rev-vdW-DF2, 7 differences between them of over 0.2 eV (0.61 on average) were 25% off, and 100% had the right sign. So rev-vdW-DF2 missed our pass mark (0.2 eV and 25%, with differences under 50% off and 85% right in sign). Trends between faces are barely tested. No measured case had a halogen, a precursor or a large ligand, or was on Mo or a compound.", "In all 26 whole reactions that were checked against tabulated enthalpies (of metal halides, carbonyls and RuO₄), all four methods put the way from the gaseous precursor to the film too far uphill, by a mean 1.6 to 1.9 eV a molecule (47% to 57% of the mean size). Their spread doesn't show this error, and how it's shared among the steps is unknown.", "A random 75 early fragments were searched again, about three times as hard and from another seed. In rev-vdW-DF2 that found a state over 0.1 eV lower (3% of a mean formation energy) in 6 of them, by at most 0.8 eV. The larger ones among them had had about 50 to 65 starts on PET-MAD, where later ones have 112."], "first_starts_that_became_something_else_on_PET-MAD": {"Ni(CH2CHCH2)* + CH2CHCH*": 7, "Ni(CH2CHCH)* + CH2CHCH2*": 2, "Ni(CH2CHCH2CHCHCH2)*": 1, "Ni(cyclo[CH2CHCH])(CH2CHCH2)*": 1}, "formation_energy_eV": {"reaction": "Ni(solid) + 6 CH4(g) → Ni(CH2CHCH2)(CH2CHCH)* + 7.5 H2(g)", "rev-vdW-DF2": 4.31, "r²SCAN+rVV10": 4.64, "optB88-vdW": 4.25, "RPBE": 6.37, "range": "2.12 eV, 43% of their mean size (0.39 eV without RPBE)", "signs": "agree"}, "in_rev-vdW-DF2": {"bonded": "Ni to 2 Ni and 1 Si; C to 1 Si (×3)", "bonds_to_the_slab_Å": {"Ni1–Si(s)": [2.37], "Ni1–Ni(s)": [2.48, 2.48], "C7–Si(s)": [1.94], "C10–Si(s)": [1.88], "C14–Si(s)": [1.93]}, "own_bonds_Å": {"Ni1–C2": 2.09, "C2–C5": 1.38, "C5–C7": 1.49, "Ni1–C10": 2.03, "Ni1–C12": 2.16, "C10–C12": 1.4, "C12–C14": 1.51}, "bader_charge_e": -1.81, "bader_charges_e": {"Ni1": 0.26, "C2": -0.13, "C5": -0.06, "C7": -0.6, "C10": -0.8, "C12": -0.09, "C14": -0.62}, "work_function_eV": {"clean": 5.01, "with_it": 4.24}, "d_band_centre_of_the_bonded_atoms_when_clean_eV": -1.77, "largest_move_of_a_slab_atom_Å": 0.26, "poses_and_their_eV_above_it_on_the_structures_mesh": [["Ni to 2 Ni and 1 Si; C to 1 Si (×3)", 0.0], ["Ni to 2 Ni and 1 Si; C to 1 Si (×3)", 0.12], ["Ni to 1 Ni and 3 Si; C to 1 Si (×2); C to 1 Ni (×2)", 0.21]], "structure_Å": "Ni1 0.00 0.00 1.48; C2 -1.40 0.55 2.94; H3 -0.62 0.67 3.71; H4 -1.95 1.45 2.67; C5 -1.93 -0.70 2.68; H6 -1.46 -1.58 3.13; C7 -3.20 -0.94 1.94; H8 -3.99 -0.22 2.24; H9 -3.58 -1.95 2.11; C10 1.95 -0.50 1.74; H11 2.32 0.33 2.36; C12 1.24 -1.51 2.40; H13 1.05 -1.39 3.48; C14 1.21 -2.95 1.92; H15 2.21 -3.39 2.08; H16 0.50 -3.54 2.51; Si(s) 0.71 1.80 0.11; Ni(s) -1.42 1.03 -0.26; Ni(s) -0.77 -1.49 -0.34; Si(s) -2.88 -0.70 0.05; Si(s) 2.75 -0.58 0.05; Si(s) 0.69 -3.16 0.07"}, "run_times": ["a search for a fragment's poses with the learned potential PET-MAD (96 atoms): 1,048 s on 16 vCPUs (AMD EPYC).", "relaxations with a learned potential, and not DFT (96 atoms): 41 s on one shared H100.", "rev-vdW-DF2 relaxation of a slab, 6 runs (80 to 96 atoms): 40 to 245 s each on 16 vCPUs (AMD EPYC, Intel Xeon).", "rev-vdW-DF2 single point on a slab, with a search for lower electronic states, 3 runs (80 to 96 atoms): 38 to 545 s each on 16 vCPUs (AMD EPYC, Intel Xeon).", "r²SCAN+rVV10 single point on a slab, with a search for lower electronic states, 2 runs (80 to 96 atoms): 159 to 477 s each on 16 vCPUs (AMD EPYC, Intel Xeon).", "optB88-vdW single point on a slab, with a search for lower electronic states, 2 runs (80 to 96 atoms): 35 to 97 s each on 16 vCPUs (AMD EPYC, Intel Xeon).", "RPBE single point on a slab, with a search for lower electronic states, 2 runs (80 to 96 atoms): 28 to 42 s each on 16 vCPUs (AMD EPYC).", "rev-vdW-DF2 force constants of an adsorbate by finite differences in the DFT code, 3 runs (96 atoms): 615 to 1,273 s each on 16 vCPUs (AMD EPYC, Intel Xeon)."]}